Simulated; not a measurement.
{"material": "amorphous Ge₇₄Bi₂₀Al₆ oxide", "nominal_atomic_percent": {"Al": 2.09, "Bi": 6.97, "Ge": 25.78, "O": 65.16}, "how_its_cells_were_made": "The learned potential PET-MAD-S 1.6 cooled 6 melts of about 100 atoms (starting temperature 3300 to 3700 K) at 72 to 82 K/ps, with its pressure corrected to DFT's, to 45% of their starting temperature, and then to 300 K in a few ps. VASP, in r²SCAN+rVV10 without spin, then relaxed each glass's atoms and volume at 0 K. Springs kept the hot anions from pairing. So fast a quench leaves more disorder than a real glass has, and the composition may really crystallise or unmix.", "cell": "Number 3 of 6. One cell's values scatter about the glass's.", "atoms_in_the_cell": {"Al": 3, "Bi": 7, "Ge": 26, "O": 67}, "structure": {"method": "A learned potential's quench, last relaxed in r²SCAN+rVV10 by our DFT code.", "cubic_cell_side_angstrom": 11.624, "positions_angstrom": {"Al": [[11.24, 5.25, 0.43], [3.92, 9.09, 7.11], [10.31, 7.37, 5.38]], "Bi": [[10.67, 4.02, 5.04], [2.68, 3.36, 5.85], [5.0, 0.94, 7.85], [8.74, 7.49, 11.57], [5.62, 6.3, 0.96], [3.17, 8.92, 3.43], [1.32, 0.03, 10.7]], "Ge": [[9.59, 11.57, 0.54], [5.43, 1.22, 2.95], [9.41, 2.92, 1.49], [10.69, 9.96, 2.91], [7.9, 11.14, 9.46], [6.84, 3.84, 6.6], [1.77, 5.35, 3.14], [1.92, 0.14, 7.3], [7.95, 6.64, 7.2], [5.37, 9.19, 9.97], [4.85, 10.74, 0.98], [7.2, 3.87, 3.35], [0.15, 3.13, 8.33], [7.7, 4.1, 10.73], [1.11, 8.89, 1.0], [6.55, 8.75, 2.57], [6.25, 10.32, 5.1], [11.03, 0.59, 5.24], [4.82, 3.06, 10.45], [10.75, 6.88, 2.52], [1.84, 6.7, 6.04], [9.11, 1.67, 7.61], [2.01, 3.79, 10.76], [8.48, 9.53, 6.98], [3.61, 3.23, 1.66], [9.97, 5.46, 9.19]], "O": [[7.26, 9.34, 4.04], [10.35, 11.0, 4.21], [2.2, 6.67, 4.21], [2.95, 1.62, 7.34], [11.27, 4.82, 8.23], [5.28, 0.82, 1.24], [6.27, 10.57, 9.24], [8.98, 6.78, 8.65], [4.5, 8.54, 8.65], [2.54, 5.25, 6.72], [0.53, 5.77, 1.99], [1.21, 2.69, 9.64], [2.68, 8.13, 6.42], [7.41, 10.82, 6.32], [11.23, 7.97, 1.09], [7.43, 5.73, 11.32], [7.38, 7.44, 1.77], [3.54, 4.18, 10.0], [6.82, 5.34, 7.52], [10.41, 6.13, 10.71], [6.85, 2.16, 3.24], [1.11, 5.16, 11.12], [6.87, 4.43, 4.96], [5.44, 0.04, 4.26], [3.58, 10.56, 2.14], [9.56, 10.13, 1.57], [0.88, 11.53, 8.65], [1.17, 4.09, 4.21], [6.25, 4.91, 2.4], [0.73, 10.09, 2.33], [9.82, 0.51, 6.53], [8.17, 11.32, 11.16], [1.03, 0.09, 5.78], [8.98, 10.08, 8.59], [10.43, 2.09, 8.65], [9.01, 6.26, 5.9], [7.25, 8.24, 7.16], [4.99, 7.94, 2.75], [3.2, 4.83, 2.28], [0.16, 6.9, 6.24], [7.82, 1.07, 8.62], [2.41, 7.96, 1.68], [9.51, 1.2, 1.75], [10.79, 3.59, 0.74], [10.43, 8.33, 3.6], [4.98, 3.46, 0.56], [10.97, 2.05, 4.32], [8.44, 3.02, 6.7], [4.33, 10.19, 11.05], [4.5, 1.47, 9.85], [9.67, 6.06, 1.4], [6.41, 10.09, 1.49], [2.34, 2.71, 0.55], [9.82, 8.91, 6.14], [8.97, 3.74, 3.04], [8.95, 4.07, 9.53], [0.69, 2.93, 6.67], [3.98, 2.28, 3.09], [3.33, 10.74, 7.42], [6.34, 3.57, 9.8], [1.26, 9.58, 11.06], [4.93, 9.39, 5.68], [5.43, 2.9, 6.92], [10.91, 0.15, 11.08], [10.67, 6.04, 4.06], [7.98, 3.04, 0.45], [6.29, 8.09, 10.93]]}}, "density": {"method": "The volume that VASP's r²SCAN+rVV10 gave after the learned potential's quench.", "known_error": "It was 4% from the measured density (root mean square) in 45 oxide glasses and dense films.", "g_per_cm3": 4.76}, "thermal_conductivity": {"method": "Calculated by the harmonic theory of Allen and Feldman, in r²SCAN+rVV10 without spin, by our plane-wave PAW DFT code. That relaxed the cell's atoms again at its volume, to 0.003 eV/Å, and found its force constants by perturbation theory, at 500 eV and Γ. They were interpolated to 4×4×4 wavevectors, with the long-ranged forces of the Born charges. A mode's diffusivity sums its couplings to the others by the heat flux, and we gave that sum's delta function a Gaussian's standard deviation of 1 meV, which is four spacings of the lower half of the modes. The modes have Bose–Einstein statistics, and the structure is frozen at every temperature. Anharmonicity, the long free paths of sound waves, any electrons' heat and a film's interfaces are left out.", "known_error": "It usually reads low, and it failed its check on films. For about 55 bulk oxide glasses at room temperature, it gave a median 0.8 of the measured value, and 0.65 to 1.1 for eight in ten. About a quarter of those were measured as diffusivities, which we multiplied by our own heat capacities. For 19 oxide and nitride films the median was 0.8 too, but that range was 0.5 to 1.6, and it predicted the changes between one laboratory's films no better than assuming none. In–Zn and In–Ga–Zn oxides read 0.45 to 0.75, and no oxide of Hf or Zr could be checked. Other temperatures are nearly unchecked, and the cold values can be much lower still, as Si₃N₄'s was at 100 K.", "at_300_k_w_per_m_k": 0.508, "along_x_y_and_z_at_300_k_w_per_m_k": [0.471, 0.521, 0.534], "by_temperature_w_per_m_k": {"100 K": 0.306, "150 K": 0.39, "200 K": 0.444, "250 K": 0.481, "300 K": 0.508, "400 K": 0.545, "500 K": 0.567, "600 K": 0.581}}, "dielectric_response": {"method": "Perturbation theory in r²SCAN+rVV10 by our DFT code, on a shifted 2×2×2 mesh, with the ions' part from the harmonic modes at Γ. One soft mode can dominate that part in a cell.", "known_error": "These weren't themselves checked against measurements. In 356 oxide cells both constants were a median 2% above those of a method in VASP, whose static constant erred by about 25% against measured oxides. That one was 1.6 to 1.8 times too high for five of nine films with much La or Zr, and only 0.4 to 0.6 of the four highest measured constants, those of Nb₂O₅, SrTa₂O₆, LaLuO₃ and a bismuth borate.", "electronic_dielectric_constant": 3.14, "static_dielectric_constant": 9.12, "mean_born_charges_e": {"Al": 2.98, "Bi": 3.79, "Ge": 3.36, "O": -1.83}}, "run_times": ["r²SCAN+rVV10 relaxation, perturbation theory with a field and Allen–Feldman sums in our DFT code (103 atoms): 1,211 s on 16 vCPUs (AMD EPYC)."]}